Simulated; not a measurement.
{"title": "Diffusion of Sc through Ta₂N, by Ta vacancies", "series": ["Guests in Ta₂N, on the Ta site", "Sc in conducting nitrides, on a metal's site"], "method": "Plane-wave PAW DFT in our DFT code, in a neutral periodic cell of the ideal crystal, of fixed size, at 0 K, with no zero-point energy or spin–orbit coupling. The learned potential PET-OMat-S 1.0 proposed starting structures, and gives none of the values. r²SCAN relaxed them with quicker settings: a 2×2×2 k-mesh, a smearing of 0.2 eV, coarser grids, larger cores for a host's late metals, and plane waves that fade out around 390 eV. r²SCAN's energies are single points at those structures, on a 6×6×6 mesh (interpolated from a coarser one) with that cutoff at 510 eV and a search for lower electronic and magnetic states, and are extrapolated from a smearing of 0.1 eV to none. PBEsol, RPBE and optB86b-vdW gave single points on the coarse mesh, with spin only where r²SCAN has moments and with those structures stretched to each one's own lattice, and take r²SCAN's correction for the mesh. Tantalum has 13 valence electrons.", "search": "The potential found 29 forms and tried 109 paths between them. r²SCAN then made 21 relaxations, screened the saddles that could matter by single points, and made 19 climbing-image elastic bands, from bent starts. No saddle's vibrations were calculated. The search allows one vacancy, within 5.5 Å of the guest, and at most one host atom on a wrong site, so it leaves out clusters of vacancies. This is diffusion through the perfect lattice, while in a real film grain boundaries are often much faster.", "definitions": "The migration barrier is the highest saddle of the lowest path found on which the guest can travel without end, over the defect's lowest form. The pair has to travel as a whole, so the vacancy must also get round the guest, or leave it and come back. A binding energy is positive where the two attract. The activation energies are the highest saddle over the lone guest on its site, with and without the cost of making the vacancy, and hold at low temperature while few guests are paired. But where a vacancy costs less than the binding energy, most guests on these sites are paired in equilibrium, so the one with equilibrium vacancies counts from the pair, and equals the migration barrier. Clusters aren't allowed for. A guest that prefers another sort of site has to pay that difference too. A removed host atom goes to a reservoir at either of two limits. Each is where the host meets that pure element (body-centred cubic Ta; N₂ gas) or, if that comes first, where the other element's vacancies cost nothing. Each method has its own limits, which are named as in r²SCAN. These are outer bounds, which ignore antisites, the host's other compounds and any that the guest would form. A relaxation volume is by how much the defect would swell the crystal at a fixed shape (which the bulk modulus also assumes), and directions are on the conventional cell's three axes.", "known_errors": "Against measurements, the main method's activation energies with equilibrium vacancies, taken at a pure element's chemical potential or midway between the two and not at these records' narrower limits, were 51% off on average (2.25 eV, and at worst 101% too high, for Mo in MoSi₂) for 10 cases in TiC, ZrC, NbC, NiAl, MoSi₂, TiSi₂, CoSi₂ and TiN, and 9 were too high. That misses our mark for the values. The other functionals erred alike. The cell's size and the search's limits explain a part. The rest, which wasn't tested, is probably that real samples are off stoichiometry, and diffuse by clusters of defects or along boundaries. So diffusion in a real film may be many decades faster. The barrier wasn't checked apart from the other terms. In tests, a final mesh 1.6 times as dense moved 9 barriers by 0.01 eV on average (0.4% of their size, and 0.03 eV at most), and 21 vacancies' formation energies by 0.03 eV on average (1.4% of their size, and 0.13 eV at most). Cells of twice the size moved 14 barriers by 0.09 eV on average (3.0% of their size, and 0.39 eV at most), and 12 vacancies' formation energies by 0.07 eV on average (2.3% of their size, and 0.29 eV at most). VASP in our DFT code's place moved 7 barriers by 0.01 eV on average (0.3% of their size, and 0.02 eV at most), and 4 vacancies' formation energies by 0.01 eV on average (0.3% of their size, and 0.02 eV at most). The search can miss a lower path or form. Of 53 routes that a test searched again, twice as hard and with other potentials, 4 ended with a saddle or a resting form over 0.1 eV lower, and 2 with one that much higher, by up to 23% of the barrier. Binding energies are less sure in proportion. The denser mesh moved 7 of them by 0.03 eV on average (9% of their size, and 0.06 eV at most), and the larger cells moved 10 by 0.04 eV (10%, and 0.14 eV at most).", "host": {"name": "Ta₂N", "structure": "ε-Fe₂N type, a hexagonal metal with half its octahedral holes filled", "space_group": "P-31m (162)", "r²SCAN lattice constants, Å": [5.29, 5.29, 4.931], "r²SCAN bulk modulus, GPa": 298, "supercell": "108 sites, at least 11.67 Å from their images", "formation energy, eV per atom": {"r²SCAN": -1.03, "PBEsol": -1.06, "RPBE": -0.78, "optB86b-vdW": -1.03}, "r²SCAN mean Bader charges, e": {"Ta": 0.93, "N": -1.86}, "r²SCAN chemical potentials, in eV from the pure elements'": {"Ta-rich": {"Ta": 0.0, "N": -3.09}, "N-rich": {"Ta": -1.54, "N": 0.0}}}, "values": {"migration barrier, eV": {"r²SCAN": 3.75, "PBEsol": 3.76, "RPBE": 3.54, "optB86b-vdW": 3.63}, "vacancy's formation energy, eV": {"against pure Ta": {"r²SCAN": 2.55, "PBEsol": 2.77, "RPBE": 2.24, "optB86b-vdW": 2.67}, "Ta-rich": {"r²SCAN": 2.55, "PBEsol": 2.77, "RPBE": 2.24, "optB86b-vdW": 2.67}, "N-rich": {"r²SCAN": 1.0, "PBEsol": 1.18, "RPBE": 1.06, "optB86b-vdW": 1.12}}, "activation energy with equilibrium vacancies, eV": {"Ta-rich": {"r²SCAN": 6.3, "PBEsol": 6.53, "RPBE": 5.79, "optB86b-vdW": 6.31}, "N-rich": {"r²SCAN": 4.76, "PBEsol": 4.95, "RPBE": 4.62, "optB86b-vdW": 4.76}}, "binding energy of the lowest pair, eV": {"r²SCAN": -0.01, "PBEsol": -0.01, "RPBE": -0.01, "optB86b-vdW": -0.01}, "activation energy at a fixed concentration of vacancies, eV": {"r²SCAN": 3.76, "PBEsol": 3.76, "RPBE": 3.56, "optB86b-vdW": 3.64}, "r²SCAN binding energy of a pair 4.93 Å apart, eV": -0.01, "the path's highest hop that moves the guest": {"in which": "the guest moves 3.07 Å", "its top over the lowest pair, eV": {"r²SCAN": 2.83, "PBEsol": 2.65, "RPBE": 2.57, "optB86b-vdW": 2.6}}, "directions": "That barrier is for travel within the (0 0 1) plane or any equivalent. A vacancy that goes further than 5.5 Å from the guest wasn't tried, and might open more directions at that barrier.", "migration barrier in all three dimensions (an upper bound), eV": {"r²SCAN": 4.44, "PBEsol": 4.39, "RPBE": 4.22, "optB86b-vdW": 4.27}, "agreement": "r²SCAN, PBEsol, RPBE and optB86b-vdW put the migration barrier from 3.54 to 3.76 eV, a spread of 6% of r²SCAN's value."}, "rates": {"about": "Each is log₁₀ of a rate in s⁻¹, as ν exp(−E/kT) with that functional's energy. ν is 3.3 THz, the frequency in a sine-shaped well of the limiting hop's r²SCAN height, length and mass. That leaves out the entropy and the number of equivalent hops, which can add two or more decades, and an error of 0.1 eV is 0.75 decades at 400 °C.", "one pair's passages over the highest saddle": {"100 °C": {"r²SCAN": -38.1, "PBEsol": -38.2, "RPBE": -35.3, "optB86b-vdW": -36.5}, "400 °C": {"r²SCAN": -15.5, "PBEsol": -15.6, "RPBE": -14.0, "optB86b-vdW": -14.7}, "800 °C": {"r²SCAN": -5.1, "PBEsol": -5.1, "RPBE": -4.1, "optB86b-vdW": -4.5}}}, "the lowest form, in r²SCAN": {"form": "The guest is on a site of Ta, 0.02 Å from its centre. Empty site: Ta (4.9 Å from the guest).", "guest's nearest atoms' distances, Å": {"N": [2.19, 2.19, 2.19]}, "guest's Bader charge, e": 1.5, "guest's Bader volume, Å³": 9.6, "guest's moment, μB": 0.0, "relaxation volume, Å³": -2.6, "atoms around the guest (x y z from it, Å)": "N -0.88 1.57 -1.24; N -0.88 -1.57 -1.24; N 1.81 0.00 1.24; Ta -1.80 0.00 -2.37; Ta 0.90 1.53 2.43; Ta 0.90 -1.53 2.43; Ta -1.77 0.00 2.47; Ta -2.64 -1.54 0.02; Ta -2.64 1.54 0.02; Ta 2.66 1.53 0.01; Ta 2.66 -1.54 0.01; Ta 0.01 3.08 -0.03; Ta 0.01 -3.08 -0.03; Ta 0.84 1.51 -2.59; Ta 0.84 -1.51 -2.59"}, "the highest saddle, in r²SCAN": {"on a hop in which": "an atom of Ta moves 2.99 Å", "that atom's nearest atoms' distances, Å": {"N": [2.0, 2.48], "Ta": [2.59]}, "guest's nearest atoms' distances, Å": {"N": [2.19, 2.21, 2.21]}, "guest's Bader charge, e": 1.5, "guest's Bader volume, Å³": 9.6, "guest's moment, μB": 0.0, "relaxation volume, Å³": 0.9, "atoms around the guest (x y z from it, Å)": "N -0.89 -1.56 -1.25; N 1.82 0.00 1.25; N -0.89 1.58 -1.25; Ta 0.89 1.54 2.42; Ta 0.90 -1.44 2.49; Ta -1.78 0.02 -2.46; Ta 2.62 -1.55 -0.01; Ta -2.64 -1.52 0.01; Ta -1.79 0.02 2.46; Ta 0.85 -1.52 -2.52; Ta -2.64 1.56 0.00; Ta 2.66 1.56 0.02; Ta 0.86 1.58 -2.52; Ta 0.01 3.10 -0.02; Ta 0.04 -3.10 0.02"}, "path": {"about": "Energies here are r²SCAN's with the quicker settings, over form A, which is the lowest with the final ones. These hops can be repeated without end, and each round advances the guest by 4.58 Å along [1 -1 0] on average.", "forms": {"A": {"energy, eV": 0.0, "form": "The guest is on a site of Ta, 0.02 Å from its centre. Empty site: Ta (4.9 Å from the guest)."}, "B": {"energy, eV": 0.02, "form": "The guest is on a site of Ta, 0.02 Å from its centre. Empty site: Ta (5.3 Å from the guest)."}, "C": {"energy, eV": 0.05, "form": "The guest is on a site of Ta, 0.02 Å from its centre. Empty site: Ta (5.2 Å from the guest)."}, "D": {"energy, eV": 0.2, "form": "The guest is on a site of Ta, 0.05 Å from its centre. Empty site: Ta (3.0 Å from the guest)."}, "E": {"energy, eV": 0.13, "form": "The guest is on a site of Ta, 0.09 Å from its centre. Empty site: Ta (3.0 Å from the guest)."}, "F": {"energy, eV": 0.03, "form": "The guest is on a site of Ta, 0.01 Å from its centre. Empty site: Ta (5.3 Å from the guest)."}, "G": {"energy, eV": 0.07, "form": "The guest is on a site of Ta, 0.02 Å from its centre. Empty site: Ta (5.3 Å from the guest)."}, "H": {"energy, eV": 0.06, "form": "The guest is on a site of Ta, 0.01 Å from its centre. Empty site: Ta (5.3 Å from the guest)."}, "I": {"energy, eV": 0.17, "form": "The guest is on a site of Ta, 0.05 Å from its centre. Empty site: Ta (3.0 Å from the guest)."}, "J": {"energy, eV": 0.16, "form": "The guest is on a site of Ta, 0.04 Å from its centre. Empty site: Ta (4.3 Å from the guest)."}, "K": {"energy, eV": 0.11, "form": "The guest is on a site of Ta, 0.05 Å from its centre. Empty site: Ta (3.0 Å from the guest)."}}, "hops": [{"from": "B", "to": "C", "in which": "an atom of Ta moves 2.83 Å", "top, eV": 3.24}, {"from": "C", "to": "D", "in which": "an atom of Ta moves 2.82 Å", "top, eV": 3.38}, {"from": "D", "to": "E", "in which": "the guest moves 2.93 Å", "top, eV": 2.73}, {"from": "E", "to": "F", "in which": "an atom of Ta moves 2.84 Å", "top, eV": 3.27}, {"from": "F", "to": "G", "in which": "an atom of Ta moves 2.99 Å", "top, eV": 3.74}, {"from": "G", "to": "H", "in which": "an atom of Ta moves 2.84 Å", "top, eV": 3.27}, {"from": "H", "to": "I", "in which": "an atom of Ta moves 2.97 Å", "top, eV": 3.69}, {"from": "I", "to": "J", "in which": "an atom of Ta moves 2.83 Å", "top, eV": 3.28}, {"from": "J", "to": "I", "in which": "an atom of Ta moves 2.83 Å", "top, eV": 3.28}, {"from": "I", "to": "H", "in which": "an atom of Ta moves 2.97 Å", "top, eV": 3.69}, {"from": "H", "to": "G", "in which": "an atom of Ta moves 2.84 Å", "top, eV": 3.27}, {"from": "G", "to": "F", "in which": "an atom of Ta moves 2.99 Å", "top, eV": 3.74}, {"from": "F", "to": "E", "in which": "an atom of Ta moves 2.84 Å", "top, eV": 3.27}, {"from": "E", "to": "D", "in which": "the guest moves 2.93 Å", "top, eV": 2.73}, {"from": "D", "to": "K", "in which": "an atom of Ta moves 2.93 Å", "top, eV": 3.53}, {"from": "K", "to": "K", "in which": "the guest moves 3.07 Å", "top, eV": 2.81}, {"from": "K", "to": "D", "in which": "an atom of Ta moves 2.93 Å", "top, eV": 3.53}, {"from": "D", "to": "C", "in which": "an atom of Ta moves 2.82 Å", "top, eV": 3.38}, {"from": "C", "to": "B", "in which": "an atom of Ta moves 2.83 Å", "top, eV": 3.24}]}, "run_times": ["r²SCAN relaxation of the perfect supercell, in our DFT code (108 atoms): 62 s on 16 vCPUs (AMD EPYC).", "r²SCAN single points at the full cutoff, on the fine mesh with a search for lower electronic states, and on the coarse mesh, in our DFT code, 2 runs (107 to 108 atoms): 356 to 373 s each on 32 vCPUs (AMD EPYC).", "single points in PBEsol, RPBE, optB86b-vdW, in our DFT code, 2 runs (107 to 108 atoms): 112 to 140 s each on 8 vCPUs (AMD EPYC).", "relaxations of a reference crystal or molecule in each functional, in our DFT code, 8 runs (1 to 9 atoms): 5 to 60 s each on 8 vCPUs (AMD EPYC).", "a search for forms and paths with the learned potential PET-OMat-S 1.0, which only proposes structures (107 atoms): 896 s on 8 vCPUs (AMD EPYC).", "a stretch of the search for the lowest path, which is many r²SCAN relaxations and elastic bands, in our DFT code (107 atoms): 357 s on one H100.", "r²SCAN single points at the full cutoff, on the fine mesh with a search for lower electronic states, and on the coarse mesh, in our DFT code, 9 runs (107 to 108 atoms): 32 to 68 s each on one H100.", "single points in PBEsol, RPBE, optB86b-vdW, in our DFT code, 2 runs (107 to 108 atoms): 10 to 39 s each on one H100.", "a search for single sites' forms with the learned potential PET-OMat-S 1.0, which only proposes structures, 2 runs (107 to 108 atoms): 76 to 506 s each on 4 vCPUs (AMD EPYC).", "r²SCAN relaxations of one site, in our DFT code, 2 runs (107 to 108 atoms): 77 to 264 s each on 8 vCPUs (AMD EPYC, AMD EPYC 9755)."]}